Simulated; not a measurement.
{"formula": "FrCoCl3", "space_group": "P6_3/mmc", "property": "magnetic ordering temperature, exchange couplings and magnons", "method": {"name": "r²SCAN+U+rVV10 (U = 2.3 eV on Co) fit to collinear orders' energies, with a classical Monte Carlo", "program": "The DFT code and UppASD 6.0.2", "known_error": "On oxides and fluorides with a U it was mostly too low, and came within a quarter of the measured ordering temperature for 7 of 9 in our first test but only 1 of 11 in a second, where it gave 0.1 to 2 times the measured one, and it was far too high for a ferromagnetic iodide."}, "notes": ["These values belong to the calculated collinear order, which may well not be the real one, and another order would have others.", "The couplings are from the energies of collinear orders, with the relaxed crystal held. 10 runs were made, in cells of up to 20 atoms. The k-meshes have 16 to 64 points.", "The model leaves out anisotropy, which can hold a collinear order against a small gain.", "The Curie–Weiss temperature is much rougher than an ordering temperature, and can have the wrong sign where couplings compete.", "A coupling's neighbours are the number of such pairs that an atom of its first site has, on average.", "With the same couplings, quantum spins S would have mean-field and Curie–Weiss temperatures (S + 1)/S times as large as these classical ones.", "With a U the couplings and magnons may still be too strong. Classical spins order too low, which can hide that in the temperature.", "The values leave out spin–orbit coupling.", "The remaining notes are on the crystal's structure and ground state.", "Nearly all the compounds of Fr from which the hull is built are copies of like elements' compounds, so a missing competing phase is likelier than usual.", "In our tests on five chlorides and bromides, the gap in r²SCAN with a U was up to 1.5 eV too narrow.", "r²SCAN+U+rVV10 can choose the wrong magnetic order, or give one to a crystal that really has none."], "caution": "Some of these results are doubtful; see the notes after them.", "structure": {"cell": {"a": 7.268, "c": 5.97}, "sites": [["Fr", "2c", "1/3", "2/3", 0.25], ["Co", "2a", 0, 0, 0], ["Cl", "6h", 0.8448, 0.6896, 0.25]], "relaxed_in": "r²SCAN+U+rVV10 (U = 2.3 eV on Co)", "starting_structure": "a guess, made by putting other elements into another crystal's structure, with its cell estimated from like compounds, by learned potentials and a fit to DFT's volumes"}, "values": {"neel_temperature_K": null, "mean_field_temperature_K": null, "curie_weiss_temperature_K": -33, "model_keeps_the_order": false, "magnon_bandwidth_meV": null, "mean_spins_with_what_they_induce_μB": {"Co": 3.0}, "chief_couplings": [{"pair": "Co–Co", "distance_Å": 2.98, "neighbours": 2, "spins": "opposed", "J_meV": -3.82}, {"pair": "Co–Co", "distance_Å": 5.97, "neighbours": 2, "spins": "parallel", "J_meV": -0.14}, {"pair": "Co–Co", "distance_Å": 7.27, "neighbours": 6, "spins": "parallel", "J_meV": -0.09}]}, "ground_state": {"method": "r²SCAN+U+rVV10", "program": "dft", "energy_above_hull_meV_per_atom": 0, "magnetic_order": "antiferromagnetic"}, "notes_on_the_results": {"notes": ["They are fitted to E = −Σ J e·e over pairs of unit vectors, so a positive J favours parallel spins. There are 3 couplings, out to 7.3 Å, which take in those of longer bonds. The fit misses the energies by 0.11 meV per spin, where those energies span 8.0 meV per spin. So large a misfit could hide weak couplings that matter, so the results are rough.", "All of one atom's couplings add up to: Co +6.80 meV. In such a sum each counts as positive where it favours this order. In the model, parallel spins lie 7.6 meV per spin above this order, with the structure held.", "Cooled in UppASD, the model ends in a spiral or canted state, 0.41 meV per spin below this order. That gain is 10.8% of the cooled state's energy. In that state the Co–Co pairs at 7.27 Å that are parallel in this order have a mean cosine of −0.50.", "In a classical Monte Carlo (UppASD) the cooled state orders at 6.2 K, against 30 K in mean field. Since that state isn't the collinear order that was calculated, neither of its temperatures is given as a value."]}, "run_times": {"this_property": ["r²SCAN+U+rVV10 single point, 7 runs (spin-polarised): from 31 s (10 atoms, 4×4×4 k-mesh) to 74 s (20 atoms, 16 k-points) on 4 vCPUs (AMD EPYC), summing to 6.4 min.", "r²SCAN+U+rVV10 single point, 3 runs (20 atoms, spin-polarised): from 35 s (32 k-points) to 81 s (24 k-points) on 16 vCPUs (Intel Xeon), summing to 2.7 min.", "UppASD, classical Heisenberg Monte Carlo temperature scan with the model's ground state (2 spins and 10 couplings per cell, supercells of some thousands of spins): 17 s on 16 vCPUs (Intel Xeon).", "Together these used 73 vCPU-minutes."]}}